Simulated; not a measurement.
{"formula": "MoCoP2", "space_group": "Pnma", "property": "orbital make-up of the electronic states", "method": {"name": "r²SCAN, with Löwdin's projections of the states", "program": "our DFT code", "known_error": "In our tests on 61 crystals, our DFT code and VASP agreed within 0.05 eV on a centre and 1 point on a share nine times in ten, but another choice of orbitals often changes a share by 10 to 60% of itself, and typically moves a centre by 0.1 eV, or by 0.3 for an early metal's d and 0.7 for a metal's p."}, "notes": ["Our DFT code projects the states on free atoms' orbitals, made orthogonal by Löwdin's method, and our own script averages over energy, so counts and shares are approximate.", "A shell's centre is the mean energy of the middle 80% of its filled states, over all its element's atoms, and its marks are the means around their 10% and 90% points. Its count includes its share of the bonds, so a formally empty shell has one too.", "Energies are from the Fermi level, and states are counted down to −12 eV, or −17 for Mo 4d and P 3p. A shell may have gaps between its marks, so its centre is a mean and needn't be a level. Weight in a distant band can pull a mark far out, and the centre too.", "Densities of states are of both spins, and are converged to about 5%, except beside narrow peaks and in dips. Those at the Fermi level are averaged over about 0.1 eV, so beside a steep edge they take in its tail.", "The rest of the states lies in shells that aren't named, such as most elements' outer s, or in no orbital, as between the atoms. Most metals' empty p shells aren't projected on, so their neighbours' counts and shares take in part of that weight.", "The remaining notes are on the crystal's structure and ground state.", "r²SCAN puts the magnetic metals Cr, Fe and Co too low in energy beside many of their compounds, so one that has been made can seem unstable, most of all where that element is among its competing phases."], "caution": "The crystal's structure or ground state is in some doubt; see the notes after the results.", "structure": {"cell": {"a": 5.281, "b": 3.244, "c": 11.871}, "sites": [["Mo", "4c", 0.0095, 0.25, 0.169], ["Co", "4c", 0.0065, 0.25, 0.4126], ["P", "4c", 0.1398, 0.25, 0.6899], ["P", "4c", 0.2002, 0.25, 0.9636]], "relaxed_in": "r²SCAN", "starting_structure": "a calculated one from the Alexandria database"}, "values": {"filled_shells": {"Mo 4d": {"electrons_per_atom": 5.5, "centre_eV": -3.69, "lower_mark_eV": -8.5, "upper_mark_eV": -1.0}, "Co 3d": {"electrons_per_atom": 8.0, "centre_eV": -2.53, "lower_mark_eV": -5.2, "upper_mark_eV": -1.0}, "P 3p": {"electrons_per_atom": 3.4, "centre_eV": -5.24, "lower_mark_eV": -8.1, "upper_mark_eV": -2.5}}, "states_at_the_fermi_level_per_eV_per_atom": 0.24, "mean_states_per_eV_per_atom_in_ranges_from_the_fermi_level": {"−1.5 to 0 eV": 0.61, "−0.3 to 0 eV": 0.24, "0 to 0.3 eV": 0.28, "0 to 1.5 eV": 0.54}, "shares_at_the_fermi_level_percent": {"Mo 4d": 38, "Co 3d": 36, "P 3p": 18, "the rest": 7}, "states_at_the_fermi_level_per_eV_per_atom_of_its_element": {"Mo 4d": 0.37, "Co 3d": 0.35, "P 3p": 0.09}}, "ground_state": {"method": "r²SCAN", "program": "our DFT code", "energy_above_hull_meV_per_atom": 32, "magnetic_order": "none"}, "notes_on_the_results": {"notes": ["Within 1.5 eV of the Fermi level the density of states, per eV and atom and averaged over about 0.1 eV, is highest (1.28) at the lower end of that range. Within 1.5 eV of the Fermi level it is lowest (0.22) at −0.05 eV.", "The remaining notes are on the crystal's structure and ground state.", "The crystal lies 32 meV per atom above another structure of this formula, one from the Materials Project in space group P6_3/mmc."]}, "run_times": {"this_property": ["Our DFT code, r²SCAN single point with density of states (16 atoms, 231 k-points, 1,560-point k-mesh for the density of states): 73 s on 16 vCPUs (Intel Xeon)."]}}